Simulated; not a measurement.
{"formula": "Sc3Rh4Cu", "space_group": "R-3m", "property": "electric field gradients and quadrupole couplings", "method": {"name": "r²SCAN", "program": "dft", "known_error": "In our tests on 74 crystals, 83 quadrupole couplings of various elements lay typically 10% from the measured ones, and within 25% four times in five, though small ones can be far off."}, "notes": ["The gradients are for atoms at rest. Vzz is the tensor's principal value of largest size. A coupling is the size of eQVzz/h, for the isotope's tabulated quadrupole moment Q (Stone, IAEA, INDC(NDS)-0833, 2021). A site's number counts its element's sites in the structure's order."], "caution": "Some of these results are doubtful; see the notes after them.", "structure": {"cell": {"a": 4.437, "c": 21.723}, "sites": [["Sc", "3a", 0, 0, 0], ["Sc", "6c", 0, 0, 0.2427], ["Rh", "6c", 0, 0, 0.1231], ["Rh", "6c", 0, 0, 0.3758], ["Cu", "3b", 0, 0, 0.5]], "relaxed_in": "r²SCAN", "starting_structure": "a calculated one from the Alexandria database"}, "values": {"sites": {"Sc1": {"Vzz_1e21_V_per_m2": 0.1, "asymmetry": 0.0, "isotope": "45Sc", "quadrupole_coupling_size_MHz": 0.509, "highest_NQR_line_MHz": 0.109}, "Sc2": {"Vzz_1e21_V_per_m2": 0.52, "asymmetry": 0.0, "isotope": "45Sc", "quadrupole_coupling_size_MHz": 2.75, "highest_NQR_line_MHz": 0.589}, "Rh1": {"Vzz_1e21_V_per_m2": 8.71, "asymmetry": 0.0}, "Rh2": {"Vzz_1e21_V_per_m2": -6.25, "asymmetry": 0.0}, "Cu": {"Vzz_1e21_V_per_m2": 0.11, "asymmetry": 0.0, "Vzz_axis": "along c (towards a neighbouring Rh)", "isotope": "63Cu", "quadrupole_coupling_size_MHz": 0.603, "highest_NQR_line_MHz": 0.301}}}, "ground_state": {"method": "r²SCAN", "program": "dft", "energy_above_hull_meV_per_atom": 0, "magnetic_order": "none"}, "notes_on_the_results": {"notes": ["At Cu, a coarser mesh of k-points changes the gradient by 25%.", "By Löwdin's projections, Cu's d orbitals hold 9.74 electrons, and dxy + dx²−y² − (dxz + dyz)/2 − dz² is +0.01, with z along the axis of Vzz. These counts move charge from anions to cations, so they compare only between sites with like neighbours, and to about 0.03 electron. A positive imbalance makes Vzz more positive, but uneven p orbitals, which aren't counted, often outweigh it.", "At Sc1, Sc2, Rh1 and Rh2, a coarser mesh of k-points may change the gradient by up to a quarter, or by 0.04 × 10²¹ V/m² where it is small."]}, "run_times": {"this_property": ["r²SCAN single point with electric field gradients (8 atoms, 4,000 k-points): 16 s on 16 vCPUs (AMD EPYC).", "r²SCAN single point with electric field gradients (8 atoms, 1,372 k-points): 25 s on 4 vCPUs (AMD EPYC).", "r²SCAN single point (8 atoms, 864 k-points): 19 s on 4 vCPUs (AMD EPYC).", "Together these used 7.2 vCPU-minutes."]}}